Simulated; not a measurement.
{"material": "amorphous Sb₄₄Se₅₆", "family": "selector and phase-change alloys", "design": {"base": "Se", "second": "Sb", "second_percent": 44, "third": null, "third_percent": 0, "fourth": null, "fourth_percent": 0}, "nominal_atomic_percent": {"Sb": 44.0, "Se": 56.0}, "method": "A learned potential (a NEP) cooled 6 melts of about 100 atoms (starting temperature 1200 K) at 0.7 K/ps, under 0.3 GPa, and another, PET-MAD, annealed them. r²SCAN+rVV10 then relaxed each glass's atoms and volume at 0 K. The melts were cooled under a load, which was chosen to bring six trial glasses near their measured densities. So fast a quench leaves more disorder than a real glass has, and the composition may really crystallise or unmix. VASP then calculated the cells in r²SCAN+rVV10 at one k-point, without spin. A cell counts as relaxed if no force is over 0.15 eV/Å. A learned potential proposes how the ions follow a strain or a field, and directions in which it slides are pinned. That can leave one cell's modulus a fifth too high. The moduli are Voigt's averages, an upper bound. Neighbours are counted within 0.4 Å of the sum of their covalent radii but not across four-membered rings, and their means are over the atoms. The mean bond length averages each kind of bond's median. The formation energy is from the elements' crystals and molecules, whose runs had their own cutoff and k-meshes, with no correction. The electrons' responses are plain r²SCAN's. The spectrum is of independent electrons on a finer mesh, with the empty bands raised by HSE06's shift. Tauc's line is fitted where α is 100,000 to 400,000 per cm. The index is at 1550 nm, from that spectrum alone. The index leaves out the defects' absorption, below the Tauc gap or under 0.25 eV in r²SCAN. A nearly gapless cell's index can be a fifth from the others'.", "check_against_measurements": {"summary": "Against measurements on chalcogenide films and glasses, this method's mean error, and its root-mean-square error in a change, were: density 3% low and 4% (32 cases, and 1 with no value); Young's modulus 14% low and 20% (32 cases); index 7% high and 11% (18 cases); dielectric constant κ 4% high and 24% (8 cases, and 2 with no value); Tauc gap 22% low and 29% (27 cases). Over amorphous materials of all sorts, they were 1% high and 2% for 50 bond lengths, and 1% high and 13% for 53 coordination numbers. Between like materials the Tauc gap did no better than predicting no change. There were too few cases to judge dielectric constant κ. No formation energy or thermal conductivity was compared.", "properties": {"density": {"bar": "met", "least_change_taken_as_resolved": "10%"}, "Young's modulus": {"bar": "missed, with an error in a change of 20%, against a bar of 13% and 44% for predicting no change", "least_change_taken_as_resolved": "22%"}, "refractive index": {"bar": "missed, with an error in a change of 11%, against a bar of 3.5% and 22% for predicting no change", "least_change_taken_as_resolved": "13%"}, "mean bond length": {"bar": "missed, with an error in a change of 2.7% among films, against a bar of 2% and 22% for predicting no change", "least_change_taken_as_resolved": "4%"}, "mean coordination number": {"bar": "missed, with an error in a change of 13% (15% among films), against a bar of 10% and 69% for predicting no change", "least_change_taken_as_resolved": "17%"}}, "failed": {"Tauc gap, between like materials": "an error in a change of 29%, against a bar of 9% and 24% for predicting no change"}}, "remarks": ["Tauc's line is fitted to the cells' mean r²SCAN spectrum of independent electrons, raised by that much, where α is 100,000 to 400,000 cm⁻¹."], "density_g_per_cm3": {"mean": 5.27, "standard_error": 0.009, "cells": 6}, "youngs_modulus_gpa": {"mean": 20.628, "standard_error": 0.565, "cells": 6}, "refractive_index": {"mean": 3.489, "standard_error": 0.022, "cells": 4}, "static_dielectric_constant": {"mean": 27.074, "standard_error": 1.797, "cells": 3}, "tauc_gap_ev": {"mean": 1.166, "standard_error": 0.055, "cells": 4}, "mean_coordination": {"mean": 2.567, "standard_error": 0.013, "cells": 6}, "mean_bond_length_angstrom": {"mean": 2.664, "standard_error": 0.002, "cells": 6}, "formation_energy_ev_per_atom": {"mean": -0.166, "standard_error": 0.001, "cells": 6}, "reuss_lower_bound_on_youngs_modulus_gpa": 18.576, "neighbours": {"Sb": {"Sb": {"number": 0.47, "median_distance_angstrom": 2.931}, "Se": {"number": 2.682, "median_distance_angstrom": 2.64}}, "Se": {"Sb": {"number": 2.107, "median_distance_angstrom": 2.64}}}, "spectrum": {"note": "Near and below the gap it includes the defect states that so fast a quench leaves.", "photon_energy_ev": [0.2, 0.7, 1.2, 1.7, 2.2, 2.7, 3.2, 3.7, 4.2], "epsilon_2": [0.0, 4.548, 1.122, 4.179, 8.348, 12.507, 14.722, 14.739, 13.581]}, "notes_on_the_results": {"remarks": ["Cell 4 gave no response to a field. Its ε∞ was very uneven or far too large, as a level in the gap can make it, and is left out.", "HSE06's highest filled and lowest empty levels at Γ, which may be a defect's, lie 1.33, 1.12, 1.33, 0.86 eV apart in the cells. It puts the six levels on each side of the gap 0.35 eV further apart, on average, than r²SCAN does.", "The cells' own indices are 3.491, 3.467, 3.450, 3.548, and those cells' mean density is 5.269 g/cm³."]}, "run_times": ["melt and quench on a learned NEP in LAMMPS, and an anneal on PET-MAD-S 1.6, 6 runs (100 atoms): 1,279 to 1,336 s each on 4 vCPUs (Intel Xeon).", "r²SCAN+rVV10 relaxation in VASP, 6 runs (100 atoms): 529 to 1,456 s each on 16 vCPUs (AMD EPYC, Intel Xeon).", "r²SCAN response to a field in VASP, 4 runs (100 atoms): 1,819 to 2,669 s each on 16 vCPUs (AMD EPYC, Intel Xeon).", "r²SCAN+rVV10 force constants in VASP, 4 runs (100 atoms): 430 to 772 s each on 16 vCPUs (AMD EPYC, Intel Xeon).", "r²SCAN+rVV10 elastic constants in VASP, 6 runs (100 atoms): 702 to 1,080 s each on 16 vCPUs (AMD EPYC, Intel Xeon).", "HSE06 levels in VASP, 4 runs (100 atoms): 176 to 412 s each on 16 vCPUs (AMD EPYC, Intel Xeon).", "r²SCAN optical spectrum in VASP, 4 runs (100 atoms): 327 to 624 s each on 16 vCPUs (AMD EPYC, Intel Xeon)."]}